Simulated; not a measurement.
{"formula": "SrCu2GeS4", "space_group": "P3_221", "property": "point defect", "of": {"defect": "N on S's site", "site": ["S", "6c", 0.1022, 0.7674, 0.5022]}, "method": {"name": "r²SCAN supercell at one k-point, searched from several starting structures in PBEsol, corrected for its size, and set against HSE06's band edges", "program": "VASP 6.6.1, with our DFT code for the band edges and the permittivity, and pydefect 0.10.1 for the correction", "known_error": "Twenty-four acceptors' levels were 0.26 eV from measured ones on average, and mostly too deep; formation energies were 0.5 eV off for Schottky and Frenkel pairs, nearly all in halides, and a like calculation of neutral oxygen vacancies was 0.8 eV off."}, "notes": ["N₂ is taken as no richer than at 1000 K and 1 bar, and all else is at 0 K.", "The remaining notes are on the crystal's structure and ground state.", "r²SCAN puts Cu's and Ag's filled d levels too high, so such a compound's gap is typically 0.6 to 1.1 eV too narrow, and can close."], "caution": "Some of these results are doubtful; see the notes after them.", "structure": {"cell": {"a": 6.138, "c": 15.208}, "sites": [["Sr", "3a", 0.4454, 0, "2/3"], ["Cu", "6c", 0.0752, 0.4237, 0.5782], ["Ge", "3b", 0.2854, 0, "1/6"], ["S", "6c", 0.0371, 0.5277, 0.948], ["S", "6c", 0.1022, 0.7674, 0.5022]], "relaxed_in": "r²SCAN", "starting_structure": "a measured one from the Crystallography Open Database"}, "values": {"host_band_gap_eV": 2.39, "stable_charges": [0, -1], "transition_levels": [{"charges": "0/-1", "above_valence_band_eV": 0.75, "below_conduction_band_eV": 1.64}], "formation_energy_with_fermi_level_at_valence_band_top_eV": {"+1": 3.58, "0": 2.62, "-1": 3.37}, "formation_energy_with_fermi_level_in_mid_gap_eV": 2.18, "growth_for_these_energies": {"favours_the_defect": "most", "chemical_potentials_from_elements_at_0_K_eV": {"N": -1.03, "S": -0.88}, "in_equilibrium_with": ["elemental Cu", "elemental Ge", "N₂ gas at 1000 K and 1 bar", "solid SrS from the Materials Project"]}, "unpaired_electrons": {"0": 1, "-1": 0}}, "ground_state": {"method": "r²SCAN", "program": "our DFT code", "energy_above_hull_meV_per_atom": 0, "magnetic_order": "none"}, "notes_on_the_results": {"notes": ["Charges from +1 to −1 were calculated, in a supercell of 72 atoms whose images lie 10.6 Å apart. There, at one mean-value k-point, away from Γ, VASP relaxed ten defect structures with PBEsol, and then, with r²SCAN, the best at each charge that the defect held. A relaxation stops, often at its first step in the second functional, once it is predicted to gain under 4 meV more in the first or 8 meV in the second, and that gain is counted. One that runs out of steps may have up to 50 meV left. The size correction (after Kumagai and Oba) uses a static permittivity of 10.7 to 11.0 by axis. Of three sites it is on the one that is lowest at a charge of −1, by 0.09 and 0.12 eV in PBEsol. Its other charges were started only there, and on another site its levels may differ. Of the four sites that S has, only three were calculated.", "Aligned by the mean electrostatic potential, HSE06's valence-band top lies 0.65 eV below r²SCAN's, and its conduction-band bottom 0.19 eV above r²SCAN's, whose gap is 1.55 eV with the supercell's settings. Unless it is said below, a deep level stays put while those edges move, so its depth changes by that edge's shift.", "At a charge of −1, it has 1 Ge at 1.82 Å, 2 Cu at 1.98 to 2.02 Å and 2 Sr at 2.85 Å, where S had 1 Ge at 2.24 Å, 2 Cu at 2.29 to 2.34 Å and 2 Sr at 3.11 Å. At a charge of 0, with one unpaired electron and 58% of the atoms' spin on two Cu and one N, it has 1 Ge at 1.85 Å, 2 Cu at 1.93 to 1.96 Å and 2 Sr at 2.96 to 3.09 Å, where S had 1 Ge at 2.24 Å, 2 Cu at 2.29 to 2.34 Å and 2 Sr at 3.11 Å.", "The following capture's numbers are only for information, and aren't settled, since its level may in truth be shallow. At a charge of 0 the defect can capture an electron from the conduction-band bottom, which frees 1.64 eV. The atoms then move, by 2.8 amu^½ Å in mass-weighted distance, and give 0.22 eV to phonons, so the emission peaks at 1.41 eV. Of that relaxation, 0.09 eV is the correction for the cell's size, mostly for the ions' polarisation beyond it. The motion and its forces are only those within the cell. By the forces that set off that motion, the phonons' mean energy is 31 meV, and so the Huang–Rhys factor is 7.2. That makes the band 0.20 eV wide at half its height in the cold, and 0.27 eV at 300 K. The two states' parabolas cross 2.2 eV up, which is the classical barrier to capture without light. Any error in HSE06's gap passes into these energies.", "At a charge of +1, where it isn't stable, the last carriers may be the band's own, which only so small a cell holds near the defect. The depth of the level (0/−1) is nearly all the valence-band top's move to HSE06's and the size correction, so it may in truth be shallow. Only the nearest neighbours are listed, so longer bonds may be left out.", "The remaining notes are on the crystal's structure and ground state.", "The crystal's relaxation began in space group P3_2 with 24 atoms in the primitive cell, and ended within 0.03 Å of the higher symmetry of space group P3_221.", "An estimate puts this formula's other structure higher. It rests on a stored DFT result in ABINIT's r²SCAN, shifted by a fit to the scale of our DFT code's r²SCAN. Only the shift depends on a structure that a learned potential relaxed."]}, "run_times": {"this_property": ["Our DFT code, r²SCAN single point, 2 runs (24 atoms): 23 s (72 k-points) and 28 s (32 k-points) on 4 vCPUs.", "Our DFT code, HSE06 single point with band energies (24 atoms, 32 k-points, bands at 4 k-points): 4.4 min on 16 vCPUs (AMD EPYC).", "Our DFT code, r²SCAN single point with band energies (24 atoms, 50 k-points, bands at 4 k-points): 16 s on 16 vCPUs (AMD EPYC).", "Our DFT code, r²SCAN DFPT Γ-point phonons, permittivity and Born charges with their ground state (24 atoms, 36 k-points, further k-points of its own for the field's response): 4.0 min on 16 vCPUs (Intel Xeon).", "pydefect, finite-size charge corrections, 18 runs: 2 to 5 s each on 4 vCPUs, summing to 50 s.", "Its runs, timed or not, include those on the perfect crystal, and any on an element, but not those behind its hull of competing phases."]}}